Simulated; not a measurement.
{"formula": "Ba3Bi4", "space_group": "Cmcm", "property": "relaxed structure and formation energy", "method": {"name": "r²SCAN+rVV10", "program": "dft"}, "notes": ["A learned potential took the relaxation's first steps, and DFT finished it. No distortion of lower symmetry was looked for, except any that an order of spins or orbitals brings, so the crystal may be unstable against one.", "The values with spin–orbit coupling rest on a further run, with no atom moved. All the others leave it out.", "The hull is built from a list of measured and predicted phases of these elements, in the same method. Most of those were relaxed by a learned potential and then loosely by DFT, which in a few left the potential's cell as it was.", "Without spin–orbit coupling, which lowers free atoms of Tl, Pb, Bi and Po, the cohesive energy is too high.", "The states at the Fermi level are averaged over about 0.1 eV.", "A label such as Ba1 counts that element's sites, in the structure's order.", "The formation energy is relative to bcc Ba and rhombohedral Bi."], "structure": {"cell": {"a": 4.95, "b": 12.77, "c": 17.391}, "sites": [["Ba", "4c", 0, 0.049, 0.25], ["Ba", "8f", 0, 0.3241, 0.0965], ["Bi", "4a", 0, 0, 0], ["Bi", "4c", 0, 0.7713, 0.25], ["Bi", "8f", 0, 0.3869, 0.6066]], "relaxed_in": "r²SCAN+rVV10", "before_relaxation": {"source": "a calculated one from the Alexandria database", "space_group": "Cmcm", "cell": {"a": 5.031, "b": 12.927, "c": 17.539}, "sites": [["Ba", "4c", 0, 0.0451, 0.25], ["Ba", "8f", 0, 0.321, 0.097], ["Bi", "4a", 0, 0, 0], ["Bi", "4c", 0, 0.766, 0.25], ["Bi", "8f", 0, 0.3912, 0.6051]]}}, "values": {"formation_energy_eV_per_atom": -0.982, "energy_above_hull_meV_per_atom": 14, "cohesive_energy_eV_per_atom": 3.39, "band_gap_eV": 0.0, "states_at_fermi_level_per_eV_per_atom": 0.22, "unenhanced_sommerfeld_coefficient_mJ_per_K2_per_mol_of_atoms": 0.51, "density_g_per_cm3": 7.54, "volume_Å3_per_atom": 39.26, "magnetic_order": "none", "formation_energy_with_spin_orbit_eV_per_atom": -0.985, "band_gap_with_spin_orbit_eV": 0.0, "states_at_fermi_level_with_spin_orbit_per_eV_per_atom": 0.28, "dimensions_of_bonding": 3, "is_polar": false, "nearest_neighbours_Å": {"Bi–Bi": 3.21, "Ba–Bi": 3.55}, "neighbours": {"Ba1": "7 Bi (1 at 3.55, 4 at 3.61 and 2 at 3.77 Å) [2 more Bi at 4.39 Å]", "Ba2": "8 Bi at 3.62 to 3.74 Å [1 more Bi at 4.47 Å]", "Bi1": "4 Bi at 3.41 Å and 4 Ba at 3.74 Å [4 more Ba at 4.39 to 4.47 Å]", "Bi2": "2 Bi at 3.21 Å (102° apart) and 7 Ba (1 at 3.55, 4 at 3.70 and 2 at 3.77 Å)", "Bi3": "3 Bi (1 at 3.21 and 2 at 3.41 Å) and 6 Ba at 3.61 to 3.69 Å"}, "lowest_mixture_of_other_formulas": [{"formula": "Ba2Bi3", "space_group": "Immm", "share_of_atoms": 0.769, "formation_energy_eV_per_atom": -0.952, "structure_is_from": "the Materials Project"}, {"formula": "Ba11Bi10", "space_group": "Immm", "share_of_atoms": 0.231, "formation_energy_eV_per_atom": -1.142, "structure_is_by_analogy": true}], "energy_above_that_mixture_meV_per_atom": 14}, "notes_on_the_results": {"notes": ["Another structure of this formula, one built by analogy with a form of Ba₃P₄, in space group Fdd2, lies 8 meV per atom above the crystal.", "The relaxed crystal is itself among the listed phases, one from Alexandria.", "No moments survive from a start with parallel spins.", "It has no gap, as the valence and conduction bands overlap, by at least 0.39 eV.", "With spin–orbit coupling it has no gap, as the valence and conduction bands overlap by at least 0.33 eV. Without it there is none, as they overlap by at least 0.39 eV. The two overlaps come from different k-points, so a change in them needn't all be the coupling's."], "on_the_method": {"known_error": "On compounds with a large volume per atom in our tests, it missed measured formation enthalpies by 0.06 eV per atom and volumes by 1.7% on average. Its competing phases and elements may have used any of our builds. Put on one zero, their energies agreed within 0.13 meV per atom in nine of ten, but about one magnetic run in fifty ended in another state."}}, "run_times": {"relaxation_and_ground_state": ["The learned potential PET-MAD, first guess at the structure, which DFT may not use (14 atoms): 16 s on 4 vCPUs (Intel Xeon).", "r²SCAN+rVV10 single point, 3 runs (14 atoms): from 31 s (54 k-points, spin-polarised, light settings) to 42 s (24 k-points, spin-polarised) on 4 vCPUs (Intel Xeon), summing to 1.8 min.", "r²SCAN+rVV10 relaxation, 2 runs (14 atoms): 36 s (160 k-points, 2 steps) and 51 s (96 k-points, 7 steps) on 4 vCPUs (AMD EPYC 9R45).", "r²SCAN+rVV10 single point with band energies, 3 runs (14 atoms, 96 k-points): from 33 s (bands at 33 k-points) to 3.6 min (bands at 112 k-points) on 4 vCPUs, summing to 4.7 min.", "r²SCAN+rVV10 single point with density of states (14 atoms, 54 k-points, 432-point k-mesh for the density of states): 33 s on 4 vCPUs (Intel Xeon 6975P-C).", "r²SCAN+rVV10+SOC single point with density of states (14 atoms, 54 k-points, 432-point k-mesh for the density of states): 56 s on 16 vCPUs (AMD EPYC).", "r²SCAN+rVV10+SOC single point with band energies (14 atoms, 54 k-points, bands at 12 k-points): 83 s on 4 vCPUs (AMD EPYC).", "Together these used 55 vCPU-minutes."]}}